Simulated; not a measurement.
{"material": "rutile TiO₂ with 2 Al for Ti and 1 O vacancy in 16 formula units, in the lowest arrangement found, as a (110) film strained 50% of the way to the lattice of RuO₂", "wanted": "its permittivity, soft modes and gap, as a capacitor's dielectric", "series": ["rutile TiO₂ with 2 Al for Ti and 1 O vacancy in 16 formula units, in the lowest arrangement found, as a (hkl) film strained 50% of the way to the lattice of RuO₂: the film's plane changes", "rutile TiO₂ with 2 Al for Ti and 1 O vacancy in 16 formula units, in the lowest arrangement found, as a (110) film strained 50% of the way to the lattice of an electrode: the electrode changes", "rutile TiO₂ with 2 Al for Ti and 1 O vacancy in 16 formula units, in the lowest arrangement found, as a (110) film strained towards the lattice of RuO₂: the share of the misfit changes", "rutile TiO₂ with n times 2 Al for Ti and 1 O vacancy, in the lowest arrangement found, as a (110) film strained 50% of the way to the lattice of RuO₂: the share changes"], "method": "Plane-wave PAW DFT in VASP 6.6.1 (a patched build, r10), at 0 K and without spin, in a neutral periodic cell, Ti₁₄Al₂O₃₁. It has a cutoff of 600 eV, mostly the GW potentials, a correction for Pulay stress, and 8 k-points, moved a quarter of a step off Γ. The learned potential PET-MAD relaxed all 44 distinct arrangements of the added and missing atoms, and the film keeps the stress-free cell's. It then searched for distortions from 33 shaken starts, and PBEsol relaxed its lowest minimum. The arrangements had two searches, of which the second and longer favoured symmetric ones, and replaced the first only if PBEsol put it 3 meV per formula unit lower. Each functional relaxed the atoms and the lattice itself, and went on downhill wherever a vibration at Γ was unstable, alone or with a strain, whose stiffness was taken from the learned potential. So only distortions with this cell's period were tried. The film is a bulk cell with no surfaces, which can stretch and shear out of its plane. Its strain is counted from the stress-free cell's lattice in the same functional, with the shear that its dopants' order gives it, and is positive in tension. The electrode gives only its lattice, which is relaxed in that functional without spin. The misfit is between the two crystals' lattices, each averaged to its ideal phase's symmetry. Force constants are by central differences: along all 138 directions in PBEsol, and along the soft and polar ones (16 in r²SCAN+rVV10 and 15 in the LDA) in the others, with PBEsol's between the rest. Optical permittivities and Born charges are by perturbation theory, which VASP doesn't have for meta-GGAs. So each permittivity that is labelled r²SCAN+rVV10 has that functional's structure and forces, but PBEsol's optical part and Born charges on that structure. For fields of 1 MV/cm, the atoms are relaxed at fixed strain under the field's forces on their zero-field Born charges, with the symmetry that the field leaves. Gaps are on a finer mesh through Γ. A hybrid's is for the r²SCAN+rVV10 structure, as PBEsol's gap there plus the hybrid's change from it on a coarse mesh. The dielectric-dependent hybrid is PBE0 with its share of exact exchange set to 1 over PBEsol's mean optical permittivity there.", "definitions": "Permittivities are relative and at fixed strain, for one domain with classical ions at 0 K, and have no part from moving walls, hopping defects or carriers. a, b and c are the conventional axes of the ideal rutile structure, as this cell deforms them. Where it shears them, values along a, b and c are along the three perpendicular directions that lie nearest to them. A mean is a third of the trace. A numerical range is for every force constant being 0.1 eV/Å² stiffer or softer, and a permittivity is given as over a value where a direction that carries a dipole is too flat to resolve. The permittivity between two fields is the change in electric displacement over the change in field, each applied to the relaxed cell. An axis's soft mode is the lowest transverse vibration that gives at least a tenth of the ions' permittivity along it, or else the one that gives most. Where several give about a tenth, a slight change in the forces can change which that is. Even with no strain, a film's plane can split equal vibrations, and so their share. A negative frequency is an imaginary one. A polar distortion is one that allows a polarisation which the ions on their ideal sites wouldn't, and may be only a dopant's off-centring. Shifts are from the nearest ideal sites, less the anions' mean shift. Their polarisation has no part from the electrons, and includes that of the atoms that move around a dopant or vacancy, which isn't ferroelectricity. Space groups hold within 0.012 Å, and coordinations are Hoppe's effective ones. A cell's framework is the bonds of the cations on Ti's sites, up to 1.3 times each one's mean length. The cell counts as its phase while it keeps most of the ideal framework's bonds, gains few others, and keeps roughly its shape, so it may be tilted, distorted, or rebuilt around a dopant.", "known_errors": ["Against measurements, where the first method is judged by marks that were set beforehand. In these checks alone, a cell with any polar distortion counts as having a 1/ε of 0, since none of the measured crystals is ferroelectric.", "1/ε of rutile, anatase, SnO₂ and GeO₂ at room temperature, in r²SCAN+rVV10, PBEsol and the LDA: 7 values are off by a mean 27%, 31% and 21%, or with signs −23%, −31% and −19% (mark 20%). That misses.", "1/ε of rutile, titanates and BaZrO₃ under 50 K, in r²SCAN+rVV10, PBEsol and the LDA: 6 values are off by a mean 32%, 49% and 31%, or with signs −27%, −49% and −2.7% (mark 20%). That misses.", "1/ε between undoped oxides or their axes, in r²SCAN+rVV10, PBEsol and the LDA: 20 changes are off by 23%, 24% and 26% of their mean size (mark 50%); the sign is right in 20, 20 and 20 of 20 (mark 80%). That passes. Scored again afterwards, with each polar cell's own permittivity: 20 changes are off by 24%, 26% and 26% of their mean size; the sign is right in 20, 19 and 20 of 20.", "1/ε with doping or alloying, in rutile, perovskites and MgO, where Al in rutile has only a sign, in r²SCAN+rVV10, PBEsol and the LDA: 7 changes are off by 132%, 122% and 136% of their mean size (mark 50%); the sign is right in 8, 5 and 7 of 10 (mark 80%). That misses. Scored again afterwards, with each polar cell's own permittivity: 7 changes are off by 62%, 72% and 63% of their mean size; the sign is right in 8, 6 and 7 of 10.", "Anatase's soft mode under strain, with no measurement on strained rutile, in r²SCAN+rVV10, PBEsol and the LDA: 3 changes are off by 113%, 121% and 62% of their mean size (mark 50%); the sign is right in 3, 3 and 3 of 3 (mark 100%). That misses.", "SrTiO₃'s permittivity between ±1 MV/cm at room temperature, from a fit that is probably extrapolated, and which of two directions in rutile a field lowers more, in r²SCAN+rVV10, PBEsol and the LDA: 1 value is off by 39%, 54% and 17%, or with signs 39%, 54% and 17% (mark 30%); the sign is right in 1, 1 and 1 of 1 (mark 100%). That misses.", "Undoped oxides' soft modes at room temperature, in r²SCAN+rVV10, PBEsol and the LDA: 11 values are off by a mean 17%, 27% and 15%, or with signs −14%, −27% and −9% (mark 15%). That misses.", "Lattice constants from rutile to RuO₂, IrO₂ and SnO₂, in r²SCAN+rVV10, PBEsol and the LDA: 6 changes are off by 10%, 17% and 16% of their mean size (mark 20%); the sign is right in 6, 6 and 6 of 6 (mark 100%). That passes.", "Undoped oxides' lattice constants at room temperature, in r²SCAN+rVV10, PBEsol and the LDA: 12 values are off by a mean 0.2%, 0.3% and 1.2%, or with signs −0.2%, −0.3% and −1.2% (mark 0.5%). That passes.", "Undoped oxides' optical permittivity, which for the first method is PBEsol's on its structure, in r²SCAN+rVV10, PBEsol and the LDA: 7 values are off by a mean 15%, 16% and 15%, or with signs 15%, 16% and 15% (mark 10%). That misses.", "Undoped oxides' gaps, mostly optical ones, in HSE06, the dielectric-dependent hybrid, r²SCAN+rVV10, PBEsol and the LDA: 18 values are off by a mean 8%, 6%, 29%, 42% and 40%, or with signs −2.6%, 3.0%, −29%, −42% and −40% (mark 10%); 11 changes are off by 38%, 20%, 38%, 48% and 43% of their mean size (mark 50%); the sign is right in 10, 11, 10, 9 and 10 of 11 (mark 80%). That passes.", "Undoped rutile TiO₂ is much too soft here. Its permittivity in r²SCAN+rVV10 is about 270 along a and 440 along c, against a measured 90 and 167 at room temperature, and 115 and 251 at 4 K (Samara and Peercy). So it probably turns polar too readily with strain or dopants. In PBEsol even the stress-free crystal distorts, by its vibration at (½, ½, ¼), which the real one doesn't.", "A ferroelectric cell's permittivity is that of one frozen domain. So a dopant or strain that makes it more polar can lower it here, and yet raise it at room temperature, by bringing the Curie point nearer. No such permittivity has a check against measurements.", "A finer k-mesh moved a soft mode's force constant by up to 0.1 eV/Å² in rutile, anatase and SrTiO₃, which is about 3% of a permittivity of 100, and 30% of one of 1,000. Equivalent axes can differ by as much. Four cases were repeated whole on finer meshes, which moved their gaps by under 1%.", "In the first 63 repeats in Quantum ESPRESSO, with other potentials, PBEsol's 1/ε differed by a median 3%. Soft crystals differed more: KTaO₃'s permittivity was about 330 here and 2,500 there, and BaO's 109 and 75.", "A doped cell is one arrangement, and not an average over them. So the arrangement, and the cell's shape, can decide the sign of a change, and of a trend with the share.", "The learned potential slightly favours polar forms. Of the first 135 cells that were searched again from another seed, two ended lower, by 1 and 4 meV per formula unit. "], "doubts": ["Some of these results are doubtful; see the notes after them."], "static_permittivity_normal_to_the_film": {"r²SCAN+rVV10": 94.8, "PBEsol": 87.2, "LDA": 88.1}, "static_permittivity_along_a_b_c": {"r²SCAN+rVV10": [79.9, 79.9, 122], "PBEsol": [76.9, 76.9, 90.3], "LDA": [76.6, 76.6, 152]}, "mean_static_permittivity": {"r²SCAN+rVV10": 93.9, "PBEsol": 81.4, "LDA": 102}, "principal_static_permittivities": {"r²SCAN+rVV10": [64.9, 88.4, 128], "PBEsol": [66.7, 83.6, 93.8], "LDA": [65.1, 86.0, 154]}, "optical_permittivity_along_a_b_c": {"PBEsol on the r²SCAN+rVV10 structure": [6.32, 6.32, 7.45], "PBEsol": [6.23, 6.23, 7.28], "LDA": [6.37, 6.37, 7.54]}, "normal to the film": {"static_permittivity's_numerical_range": {"r²SCAN+rVV10": [90.1, 100], "PBEsol": [83.1, 91.8], "LDA": [84.1, 92.9]}, "permittivity_between_fields_of_±1_MV_per_cm": {"r²SCAN+rVV10": 94.1, "PBEsol": 87.1, "LDA": 89.0}, "polarisation_gained_in_each_field_uC_per_cm2": {"r²SCAN+rVV10": [7.95, 8.53], "PBEsol": [7.37, 7.87], "LDA": [7.5, 8.09]}, "energy_stored_in_each_field_J_per_cm3": {"r²SCAN+rVV10": [3.89, 4.27], "PBEsol": [3.63, 3.96], "LDA": [3.71, 4.1]}}, "soft_mode_along_a_b_c_per_cm": {"r²SCAN+rVV10": [87, 87, 105], "PBEsol": [90, 90, 142], "LDA": [87, 87, 87]}, "its_share_of_the_ions'_permittivity": {"r²SCAN+rVV10": [0.31, 0.31, 0.23], "PBEsol": [0.28, 0.28, 0.39], "LDA": [0.26, 0.26, 0.1]}, "the_cell's_lowest_and_highest_optical_vibration_per_cm": {"PBEsol": [80, 876]}, "gap_eV": {"r²SCAN+rVV10": 2.39, "PBEsol": 2.05, "LDA": 1.96, "HSE06": 3.58, "dielectric-dependent hybrid": 3.36}, "dielectric-dependent_hybrid's_share_of_exact_exchange": 0.149, "space_group": {"r²SCAN+rVV10": "Cm, with a polar distortion", "PBEsol": "Cm, with a polar distortion", "LDA": "Cm, with a polar distortion"}, "a_b_c_A": {"r²SCAN+rVV10": [4.521, 4.521, 3.023], "PBEsol": [4.532, 4.532, 3.013], "LDA": [4.488, 4.488, 2.995]}, "angles_deg": {"r²SCAN+rVV10": [90.0, 90.0, 88.8], "PBEsol": [90.0, 90.0, 88.7], "LDA": [90.0, 90.0, 88.8]}, "volume_per_formula_unit_A3": {"r²SCAN+rVV10": 30.9, "PBEsol": 30.94, "LDA": 30.15}, "mean_polar_shift_of_Ti_along_a_b_c_A": {"r²SCAN+rVV10": [0.036, 0.036, 0.06], "PBEsol": [0.039, 0.039, 0.077], "LDA": [0.036, 0.036, 0.053]}, "polarisation_of_the_ions'_shifts_by_formal_charges_uC_per_cm2": {"r²SCAN+rVV10": 13.8, "PBEsol": 16.7, "LDA": 12.9}, "as_a_film": {"normal_along_a_b_c": [0.71, 0.71, 0.0], "electrode's_a_c_A": {"r²SCAN+rVV10": [4.466, 3.106], "PBEsol": [4.466, 3.094], "LDA": [4.43, 3.077]}, "strain_of_a_c_that_sets_the_plane_percent": {"r²SCAN+rVV10": [-1.12, 2.81], "PBEsol": [-1.24, 2.74], "LDA": [-1.17, 2.83]}, "mean_stress_in_the_plane_GPa": {"r²SCAN+rVV10": 3.7, "PBEsol": 3.0, "LDA": 3.8}, "energy_over_the_stress-free_cell_meV_per_formula_unit": {"r²SCAN+rVV10": 25.8, "PBEsol": 22.5, "LDA": 25.8}}, "what_explains_them_in_r²SCAN+rVV10": {"by_element": {"Al": {"mean_bond_A": 1.91, "shortest_bond_A": 1.887, "coordination": 6.0, "largest_shift_A": 0.07, "mean_PBEsol_born_charge_along_a_b_c_e": [3.95, 3.95, 3.49]}, "Ti": {"mean_bond_A": 1.939, "shortest_bond_A": 1.76, "coordination": 5.5, "largest_shift_A": 0.42, "mean_PBEsol_born_charge_along_a_b_c_e": [5.56, 5.56, 6.81]}, "O": {"largest_shift_A": 0.19, "mean_PBEsol_born_charge_along_a_b_c_e": [-2.77, -2.77, -3.3]}}, "framework's_bonds": {"ideal": 93, "lost": 0, "new": 0}, "cations_on_the_sites_beside_each_anion_vacancy": ["Ti Ti Ti"], "valence_edge": {"over_the_mean_potential_at_the_oxygen_cores_eV": 122.75, "elements'_shares": {"O": 0.99}}, "conduction_edge": {"over_the_mean_potential_at_the_oxygen_cores_eV": 125.13, "elements'_shares": {"Ti": 0.95, "O": 0.05}}}, "changes": {"from": "rutile TiO₂ with 2 Al for Ti and 1 O vacancy in 16 formula units, in the lowest arrangement found, as a (110) film at 0% biaxial strain", "1000 over the static permittivity normal to the film": {"r²SCAN+rVV10": 2.7, "PBEsol": 5.2, "LDA": 1.5, "methods_agree_on_the_sign": "yes"}, "1000 over the mean static permittivity": {"r²SCAN+rVV10": 7.9, "PBEsol": 6.5, "LDA": 4.8, "methods_agree_on_the_sign": "yes"}, "the permittivity between fields of ±1 MV/cm normal to the film": {"r²SCAN+rVV10": -7.9, "PBEsol": -38.9, "LDA": 0.9, "methods_agree_on_the_sign": "too close to tell"}, "the gap, in eV": {"r²SCAN+rVV10": 0.08, "PBEsol": 0.04, "LDA": 0.03, "HSE06": 0.07, "dielectric-dependent hybrid": 0.06, "methods_agree_on_the_sign": "yes"}}, "r²SCAN+rVV10_structure": {"cell_A": [[4.568, 4.568, 6.045], [4.568, 4.568, -6.049], [-4.474, 4.474, -6.047]], "fractional_positions": {"Al": "0.1225 0.3679 0.0000; 0.3649 0.1254 0.0000", "Ti": "0.0071 0.0096 0.0000; 0.1280 0.8675 0.4961; 0.0093 0.4835 0.5113; 0.3768 0.6173 0.4963; 0.2533 0.2396 0.4985; 0.6319 0.3636 0.5039; 0.4981 0.9948 0.4887; 0.8804 0.1136 0.5037; 0.2697 0.7621 0.0000; 0.6311 0.9210 0.0000; 0.4731 0.4754 0.0000; 0.9171 0.6344 0.0000; 0.7597 0.2721 0.0000; 0.7547 0.7381 0.5015", "O": "0.0942 0.0962 0.5000; 0.2208 0.2745 0.7002; 0.4701 0.0205 0.7033; 0.0173 0.4743 0.2974; 0.1149 0.5908 0.0000; 0.2725 0.2227 0.3012; 0.1478 0.1512 0.0000; 0.3364 0.3397 0.0000; 0.5875 0.1187 0.0000; 0.0256 0.9678 0.8069; 0.2896 0.7242 0.8072; 0.1499 0.6501 0.5017; 0.3398 0.8507 0.4910; 0.5281 0.4856 0.8068; 0.2187 0.7747 0.1931; 0.3988 0.4006 0.5002; 0.5942 0.5963 0.5000; 0.7717 0.2221 0.8070; 0.4824 0.5313 0.1928; 0.6482 0.1518 0.4983; 0.8488 0.3417 0.5090; 0.7214 0.2924 0.1932; 0.9647 0.0290 0.1930; 0.7199 0.7717 0.7026; 0.9714 0.5238 0.6988; 0.5206 0.9747 0.2998; 0.4017 0.9129 0.0000; 0.7668 0.7239 0.2967; 0.8376 0.8415 0.0000; 0.9098 0.4054 0.0000; 0.8986 0.9008 0.4998"}}, "notes_on_the_results": {"doubts": ["The dopants have one of several orientations to the film, the same at every strain. In the stress-free cell, PBEsol's permittivity is 160 normal to this plane, and 71.0 to 160 over the planes that are equivalent without dopants or distortions.", "In r²SCAN+rVV10, PBEsol and the LDA the cell is polar, so its permittivity may be a frozen ferroelectric's, and far from that at room temperature."]}, "run_times": ["a search with the learned potential PET-MAD, 3 runs (12 to 47 atoms): 31 to 302 s each on 16 vCPUs (AMD EPYC).", "a search with the learned potential PET-MAD (47 atoms): 489 s on 32 vCPUs (AMD EPYC).", "PBEsol relaxation in VASP, 7 runs (47 atoms): 341 to 1,021 s each on 32 vCPUs (AMD EPYC, Intel Xeon).", "PBEsol forces on displaced atoms in VASP, 26 runs (47 atoms): 895 to 2,629 s each on 32 vCPUs (AMD EPYC, Intel Xeon).", "PBEsol relaxation in VASP (12 atoms): 276 s on 16 vCPUs (AMD EPYC).", "r²SCAN+rVV10 relaxation in VASP, 4 runs (47 atoms): 1,061 to 1,825 s each on 32 vCPUs (AMD EPYC, Intel Xeon).", "PBEsol permittivity and Born charges by perturbation theory in VASP, 3 runs (47 atoms): 1,884 to 4,740 s each on 32 vCPUs (AMD EPYC).", "r²SCAN+rVV10 forces on displaced atoms in VASP, 13 runs (47 atoms): 873 to 1,734 s each on 32 vCPUs (AMD EPYC, Intel Xeon).", "r²SCAN+rVV10 relaxation in VASP (12 atoms): 988 s on 16 vCPUs (AMD EPYC).", "r²SCAN+rVV10 relaxation under constant forces in VASP, 3 runs (47 atoms): 1,599 to 2,601 s each on 32 vCPUs (AMD EPYC).", "r²SCAN+rVV10 levels on a fine mesh in VASP (47 atoms): 1,203 s on 32 vCPUs (AMD EPYC).", "PBEsol relaxation under constant forces in VASP, 2 runs (47 atoms): 670 to 784 s each on 32 vCPUs (AMD EPYC).", "PBEsol levels on a fine mesh in VASP, 3 runs (47 atoms): 510 to 828 s each on 32 vCPUs (AMD EPYC).", "LDA relaxation in VASP, 2 runs (47 atoms): 592 to 993 s each on 32 vCPUs (AMD EPYC).", "LDA forces on displaced atoms in VASP, 6 runs (47 atoms): 435 to 1,333 s each on 32 vCPUs (AMD EPYC, Intel Xeon).", "LDA relaxation in VASP (12 atoms): 507 s on 16 vCPUs (AMD EPYC).", "LDA permittivity and Born charges by perturbation theory in VASP (47 atoms): 2,092 s on 32 vCPUs (AMD EPYC).", "LDA relaxation under constant forces in VASP, 2 runs (47 atoms): 582 to 759 s each on 32 vCPUs (AMD EPYC).", "LDA levels on a fine mesh in VASP (47 atoms): 759 s on 32 vCPUs (Intel Xeon).", "HSE06 single point in VASP, 2 runs (47 atoms): 1,633 to 1,796 s each on 32 vCPUs (AMD EPYC, Intel Xeon).", "dielectric-dependent hybrid single point in VASP (47 atoms): 1,522 s on 32 vCPUs (AMD EPYC)."]}